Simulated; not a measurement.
{"material": "amorphous HfSiO₄", "defect": "Bi in place of Hf", "method": "These results are calculated by density functional theory, in the hybrid HSE06 unless a key names another functional. The film is modelled by 6 periodic cells, with no surface, which were chosen from 8 for a low energy, a wide gap and few dangling bonds. First the learned potential PET-MAD-S 1.6 quenched them from the melt at about 70 K/ps, with springs to keep hot anions from pairing. r²SCAN then aged each by keeping whichever of over 100 local disturbances lowered it, and r²SCAN+rVV10 relaxed it to zero stress. Plain r²SCAN then relaxed its atoms once more. Each site is a random Hf atom of a cell. The film only relaxes about the defect, and isn't melted or annealed with it, so an impurity that was there during growth may be bonded otherwise. Our plane-wave PAW DFT code relaxed each charge at fixed volume and spin, first in r²SCAN (500 eV) from distorted starts and from the neighbouring charges' structures, and then in HSE06 (450 eV) from the best of those, at Γ. Spin–orbit coupling and zero-point motion are left out. Charged cells have Kumagai and Oba's correction, and vertical levels that of Gake et al., both in our own code, with the film's dielectric constants from perturbation theory in r²SCAN, at Γ in one to three of its cells.", "known_error": "In our tests, mostly on vacancies, H and main-group guests in oxides and nitrides, a site's thermodynamic level in HSE06 moved by 0.05 eV in VASP at the same structures (root mean square), by 0.2 in a cell four times as large, and by 0.2 with 60% more starts, which moved a mean of six sites by 0.1. Most hardly moved, and a few by 1 eV or more. Those starts moved HSE06's vertical levels by 0.4 eV, and formation energies in both HSE06 and r²SCAN by 0.2, apart from two sites in Si₃N₄. Where we compared them, HSE06's gaps of such cells lay from about 1.5 eV under measured ones (SiO₂ and AlN) to about 1 over (Nb₂O₅), so whether a level near an edge is in a real film's gap isn't settled.", "check_against_measurements": "In HSE06, eleven vertical levels in amorphous oxides were 0.9 eV from measured absorption, photoemission and detrapping energies (root mean square), which misses our bar of 0.6, though an absorption also has the attraction that these leave out. The error in a change was 1.2 eV, against 2.1 for predicting none. HSE06's thermodynamic levels in two silicate glasses failed against redox potentials in melts: under 80% of pairs were in order, and changes were worse than predicting none. A melt compensates each charge and these cells don't, and the errors follow the defect's charge, by about 1 eV for each unit.", "definitions": "A level is the Fermi level at which two relaxed charges are equal in energy, whatever barrier lies between them. A vertical level keeps the atoms of its first charge, and has no attraction between electron and hole. Each method's edges are its own highest filled and lowest empty levels of the same cell with nothing added. They can be tail states, and they and the film's own traps can lie on the miscoordinated atoms that a fast quench leaves. U is the level at which a charge gains an electron less that at which it loses one. It is given only at sites where every carrier is on or beside the defect, and the spin on the Bi changes in both steps with no bond between anions made or broken, so its mean needn't be the difference of the mean levels. A carrier counts as spread if under about half of it lies in a sphere of 15 atoms' volume. So small a cell can't hold a shallow, hydrogen-like state. A state with no unpaired electron is spin-restricted. Each method has its own state of each charge, which is the lowest that it found, except that one with a spread carrier has to be 0.7 eV lower to count, and one with a carrier trapped elsewhere 0.5 eV. Charges that weren't tried can be lower, as the film itself can trap further carriers. A bond is any contact within 0.45 Å of the covalent radii's sum that no third atom bridges at over 80°. Formation energies have the Fermi level at the method's own valence edge, and exchange atoms with rhombohedral Bi and hcp Hf. They leave out what the glass itself gained, where undoing the defect shows a gain. If the Bi held all the change, its formal valence would be the charge plus 4. An atom's spin or share is that in its Voronoi cell.", "charges_tried": ["+1", "0", "−1", "−2"], "site": "4 of 6", "place_angstrom": [9.15, 7.39, 5.7], "bonds_of_the_Hf_that_was_there_in_r2scan": "O at 1.96, O at 1.99, O at 2.16, O at 2.18, O at 2.32, O at 2.32, O at 2.51 Å", "the_host_cells_atoms_by_number_of_bonds_in_r2scan": {"Hf": {"5": 4, "6": 9, "7": 5}, "O": {"2": 37, "3": 33, "4": 2}, "Si": {"4": 18}}, "structure_before_relaxing_made_from_the_r2scan_host": {"lattice_angstrom": [[11.671, 0.136, -0.065], [0.136, 11.793, 0.113], [-0.066, 0.114, 11.023]], "positions_angstrom": {"Hf1": [11.41, 11.2, 8.56], "Hf2": [4.65, 9.94, 5.41], "Hf3": [6.62, 8.73, 2.95], "Hf4": [5.67, 0.86, 3.98], "Hf5": [9.27, 8.8, 1.05], "Hf6": [10.23, 3.2, 1.16], "Hf7": [3.83, 8.27, 1.97], "Hf8": [5.29, 6.45, 5.55], "Hf9": [5.61, 5.52, 9.22], "Hf10": [6.31, 8.98, 8.08], "Hf11": [10.28, 2.3, 8.36], "Hf12": [6.39, 11.01, 0.47], "Hf13": [8.24, 10.66, 5.15], "Hf14": [5.71, 2.35, 0.66], "Hf15": [7.97, 11.83, 8.65], "Hf16": [7.79, 4.68, 6.71], "Hf17": [9.25, 2.15, 4.93], "O18": [7.54, 10.64, 6.95], "O19": [0.67, 1.09, 8.43], "O20": [11.48, 3.58, 7.49], "O21": [1.17, 6.86, 9.68], "O22": [1.81, 2.32, 6.34], "O23": [0.93, 4.69, 5.54], "O24": [10.71, 7.82, 8.32], "O25": [3.38, 10.98, 4.02], "O26": [9.76, 3.53, 10.1], "O27": [8.96, 8.13, 10.3], "O28": [9.8, 1.26, 1.34], "O29": [9.29, 5.88, 3.7], "O30": [0.27, 10.84, 6.74], "O31": [4.72, 10.29, 7.57], "O32": [9.98, 5.2, 1.3], "O33": [6.14, 0.87, 2.03], "O34": [3.28, 0.73, 7.89], "O35": [2.2, 9.01, 2.75], "O36": [5.1, 0.8, 10.74], "O37": [0.75, 9.47, 9.25], "O38": [7.55, 3.04, 0.27], "O39": [1.28, 7.79, 7.23], "O40": [2.63, 3.85, 2.88], "O41": [7.49, 4.55, 8.91], "O42": [5.82, 8.44, 6.19], "O43": [0.48, 3.04, 1.47], "O44": [7.77, 3.82, 4.8], "O45": [8.24, 8.19, 7.69], "O46": [6.71, 10.28, 9.63], "O47": [8.19, 11.91, 10.83], "O48": [2.85, 3.02, 0.34], "O49": [10.01, 11.86, 4.85], "O50": [3.21, 7.4, 0.32], "O51": [4.95, 3.49, 9.88], "O52": [6.02, 0.78, 8.04], "O53": [11.15, 2.63, 5.03], "O54": [9.58, 10.19, 8.83], "O55": [1.72, 5.28, 0.78], "O56": [2.62, 9.2, 5.48], "O57": [9.0, 2.96, 6.75], "O58": [11.02, 7.04, 5.2], "O59": [4.76, 8.36, 3.94], "O60": [8.16, 2.05, 8.95], "O61": [5.77, 5.23, 7.15], "O62": [3.35, 5.34, 9.81], "O63": [4.64, 2.51, 4.15], "O64": [10.49, 0.72, 9.95], "O65": [5.55, 7.44, 8.97], "O66": [5.17, 9.63, 1.46], "O67": [9.67, 0.57, 7.51], "O68": [6.45, 5.68, 0.0], "O69": [5.45, 6.95, 2.13], "O70": [7.2, 4.95, 2.42], "O71": [1.85, 6.92, 4.72], "O72": [10.32, 10.45, 0.78], "O73": [4.59, 5.15, 4.21], "O74": [0.56, 10.4, 4.23], "O75": [7.75, 9.99, 1.79], "O76": [9.26, 3.27, 3.03], "O77": [0.17, 5.55, 3.18], "O78": [9.28, 5.81, 6.89], "O79": [6.27, 10.54, 4.17], "O80": [7.31, 6.32, 5.37], "O81": [7.77, 7.42, 1.72], "O82": [2.49, 3.04, 8.75], "O83": [10.49, 7.73, 2.14], "O84": [10.0, 9.55, 5.61], "O85": [8.04, 8.71, 4.37], "O86": [7.51, 0.94, 4.7], "O87": [4.97, 3.69, 1.9], "O88": [4.8, 0.22, 5.76], "O89": [3.67, 6.99, 6.59], "Si90": [9.37, 8.56, 8.81], "Si91": [6.72, 6.18, 1.47], "Si92": [3.33, 3.66, 9.94], "Si93": [0.61, 7.98, 8.66], "Si94": [10.43, 6.18, 2.49], "Si95": [9.82, 11.92, 0.34], "Si96": [11.12, 10.73, 5.34], "Si97": [4.7, 0.16, 7.4], "Si98": [4.22, 3.85, 3.33], "Si99": [2.11, 9.98, 4.02], "Si100": [0.49, 3.26, 6.1], "Si101": [2.05, 1.76, 7.84], "Si102": [0.53, 5.99, 4.7], "Si103": [2.3, 6.34, 10.68], "Si104": [8.12, 3.38, 9.85], "Si105": [1.89, 3.8, 1.45], "Si106": [8.33, 4.56, 3.47], "Si107": [2.34, 7.66, 6.06], "Bi108": [9.15, 7.39, 5.7]}}, "gap_in_hse06_ev": 5.93, "gap_in_r2scan_ev": 4.77, "levels": [{"charges": "+1/0", "above_valence_edge_in_hse06_ev": 1.27, "below_conduction_edge_in_hse06_ev": 4.66, "above_valence_edge_in_r2scan_ev": 0.43, "notes_on_hse06": ["Here the spin changes on the atoms beside the Bi, and hardly on the Bi itself."]}, {"charges": "0/−1", "above_valence_edge_in_hse06_ev": 1.23, "below_conduction_edge_in_hse06_ev": 4.71, "above_valence_edge_in_r2scan_ev": 0.55, "notes_on_hse06": ["Here the spin changes on the atoms beside the Bi, and hardly on the Bi itself."]}, {"charges": "−1/−2", "above_valence_edge_in_hse06_ev": 4.99, "below_conduction_edge_in_hse06_ev": 0.95, "above_valence_edge_in_r2scan_ev": 4.15}, {"charges": "+1/−1", "above_valence_edge_in_hse06_ev": 1.25, "below_conduction_edge_in_hse06_ev": 4.69, "above_valence_edge_in_r2scan_ev": 0.49}], "vertical_levels": [{"from_charge": "+1", "to_charge": "0", "above_valence_edge_in_hse06_ev": 2.83, "below_conduction_edge_in_hse06_ev": 3.1}, {"from_charge": "0", "to_charge": "−1", "above_valence_edge_in_hse06_ev": 3.12, "below_conduction_edge_in_hse06_ev": 2.82}, {"from_charge": "−1", "to_charge": "0", "above_valence_edge_in_hse06_ev": 0.08, "below_conduction_edge_in_hse06_ev": 5.85}, {"from_charge": "−2", "to_charge": "−1", "above_valence_edge_in_hse06_ev": 3.63, "below_conduction_edge_in_hse06_ev": 2.3}], "states_in_hse06": [{"charge": "+1", "unpaired_electrons": 0, "lowest_of_the_charges_tried_at_fermi_levels": "below 1.25 eV", "formation_energy_in_r2scan_ev": 7.99, "correction_included_in_hse06_ev": 0.12, "bonds_of_the_added_Bi": "O at 2.02, O at 2.02, O at 2.09, O at 2.13, O at 2.31, O at 2.32, O at 2.57 Å", "other_minima": [{"uncorrected_energy_over_this_in_hse06_ev": -0.41, "unpaired_electrons": 0, "carriers": "some trapped elsewhere in the film"}, {"uncorrected_energy_over_this_in_hse06_ev": 0.21, "unpaired_electrons": 2, "carriers": "some trapped elsewhere in the film"}], "unpaired_electrons_tried_in_either_method": [0, 2], "starts": {"HSE06": 3, "r²SCAN": 18}, "largest_force_ev_per_angstrom": 0.023, "relaxed_positions_of_atoms_that_moved_over_0.15_angstrom": {"O23": [0.75, 4.8, 5.62], "O58": [11.06, 7.3, 5.06], "O78": [9.4, 5.81, 6.78]}}, {"charge": "0", "unpaired_electrons": 1, "carriers": "on or beside the defect", "formation_energy_in_r2scan_ev": 8.42, "bonds_of_the_added_Bi": "O at 2.03, O at 2.07, O at 2.51, O at 2.53 Å", "atoms_with_most_spin": [{"atom": "O85", "spin": 0.58, "from_the_added_atom_angstrom": 2.8, "bonds": "Hf at 2.15, Hf at 2.18, Hf at 2.36 Å"}, {"atom": "O75", "spin": 0.34, "from_the_added_atom_angstrom": 4.9, "bonds": "Hf at 2.11, Hf at 2.13, Hf at 2.14 Å"}], "other_minima": [{"uncorrected_energy_over_this_in_hse06_ev": 0.22, "unpaired_electrons": 1}], "unpaired_electrons_tried_in_either_method": [1], "starts": {"HSE06": 2, "r²SCAN": 20}, "largest_force_ev_per_angstrom": 0.033, "relaxed_positions_of_atoms_that_moved_over_0.15_angstrom": {"Hf2": [4.72, 9.78, 5.57], "Hf4": [5.43, 0.69, 3.95], "Hf5": [9.39, 8.87, 1.39], "Hf8": [5.32, 6.61, 5.31], "Hf10": [6.31, 8.89, 8.21], "Hf13": [8.32, 10.85, 5.08], "Hf14": [5.51, 2.31, 0.64], "Hf16": [7.71, 4.43, 6.79], "Hf17": [9.2, 2.25, 4.79], "O18": [7.72, 10.64, 6.92], "O22": [1.69, 2.19, 6.35], "O23": [1.16, 4.65, 5.65], "O25": [3.66, 11.19, 3.95], "O27": [9.46, 8.2, 10.63], "O30": [0.34, 10.99, 6.76], "O32": [10.19, 5.24, 1.33], "O33": [5.95, 0.81, 2.01], "O35": [2.26, 9.36, 2.69], "O38": [7.35, 2.93, 0.23], "O41": [7.4, 4.43, 8.9], "O42": [6.14, 8.49, 6.24], "O44": [7.67, 4.07, 4.76], "O45": [8.14, 8.08, 8.28], "O49": [10.09, 12.15, 4.86], "O50": [3.05, 7.42, 0.37], "O53": [11.08, 2.87, 4.95], "O56": [2.54, 9.49, 5.38], "O57": [8.93, 2.83, 6.68], "O58": [11.19, 6.89, 5.44], "O61": [5.9, 5.45, 6.99], "O65": [5.3, 7.43, 8.98], "O70": [7.26, 5.03, 2.25], "O72": [10.32, 10.56, 1.01], "O74": [0.76, 10.95, 4.19], "O77": [0.28, 5.49, 3.31], "O78": [8.96, 5.77, 6.75], "O79": [6.33, 10.39, 4.3], "O80": [6.98, 7.03, 4.32], "O81": [7.73, 7.5, 1.59], "O83": [10.68, 7.73, 2.33], "O84": [10.18, 9.83, 5.39], "O85": [8.57, 9.3, 3.57], "O86": [7.44, 0.96, 4.57], "O88": [4.84, 0.09, 5.86], "O89": [3.86, 7.63, 6.36], "Si90": [9.45, 8.55, 9.08], "Si94": [10.59, 6.16, 2.57], "Si96": [11.27, 11.04, 5.28], "Si99": [2.26, 10.36, 3.95], "Si102": [0.69, 5.93, 4.82], "Si106": [8.28, 4.7, 3.4], "Si107": [2.35, 7.94, 5.97], "Bi108": [9.26, 7.49, 5.64]}}, {"charge": "−1", "unpaired_electrons": 0, "carriers": "on or beside the defect", "lowest_of_the_charges_tried_at_fermi_levels": "above 1.25 eV and below 4.99 eV", "formation_energy_in_r2scan_ev": 8.97, "correction_included_in_hse06_ev": 0.14, "bonds_of_the_added_Bi": "O at 2.04, O at 2.09, O at 2.51, O at 2.57, O at 2.59 Å", "other_minima": [{"uncorrected_energy_over_this_in_hse06_ev": 0.24, "unpaired_electrons": 0}], "unpaired_electrons_tried_in_either_method": [0, 2], "starts": {"HSE06": 2, "r²SCAN": 34}, "largest_force_ev_per_angstrom": 0.019, "relaxed_positions_of_atoms_that_moved_over_0.15_angstrom": {"Hf3": [6.66, 8.67, 3.09], "Hf5": [9.37, 8.87, 1.39], "Hf6": [10.07, 3.28, 1.28], "Hf8": [5.14, 6.47, 5.45], "Hf13": [8.38, 10.76, 5.14], "Hf16": [7.61, 4.33, 6.84], "Hf17": [9.29, 2.26, 4.75], "O18": [7.66, 10.53, 6.95], "O19": [0.71, 1.11, 8.58], "O22": [1.85, 2.1, 6.39], "O23": [1.35, 4.46, 5.48], "O25": [3.61, 11.07, 3.98], "O27": [9.42, 8.2, 10.64], "O30": [0.42, 11.15, 6.72], "O34": [3.31, 0.64, 8.04], "O35": [2.24, 9.24, 2.69], "O39": [1.21, 7.96, 7.16], "O41": [7.33, 4.4, 8.94], "O44": [7.51, 4.09, 4.81], "O45": [8.11, 8.08, 8.31], "O49": [10.09, 12.08, 4.76], "O56": [2.57, 9.35, 5.38], "O58": [11.17, 6.36, 5.74], "O65": [5.29, 7.42, 8.94], "O69": [5.38, 6.96, 1.99], "O71": [1.69, 6.98, 4.69], "O72": [10.34, 10.53, 0.96], "O73": [4.42, 5.08, 4.22], "O74": [0.76, 10.84, 4.16], "O77": [0.1, 5.41, 3.34], "O78": [8.65, 5.82, 6.82], "O80": [6.89, 6.63, 4.34], "O83": [10.57, 7.73, 2.44], "O84": [10.28, 9.84, 5.53], "O85": [8.34, 9.01, 4.1], "O89": [3.59, 7.21, 6.44], "Si90": [9.41, 8.57, 9.1], "Si96": [11.31, 11.07, 5.28], "Si99": [2.23, 10.23, 3.94], "Si100": [0.62, 3.14, 6.09], "Si102": [0.64, 5.74, 4.82], "Si106": [7.74, 5.33, 3.79], "Si107": [2.22, 7.83, 5.95], "Bi108": [9.47, 7.49, 5.87]}}, {"charge": "−2", "unpaired_electrons": 1, "carriers": "on or beside the defect", "lowest_of_the_charges_tried_at_fermi_levels": "above 4.99 eV", "formation_energy_in_r2scan_ev": 13.12, "correction_included_in_hse06_ev": 0.43, "bonds_of_the_added_Bi": "O at 2.11, O at 2.22, O at 2.53 Å", "atoms_with_most_spin": [{"atom": "Bi108", "spin": 0.59}], "unpaired_electrons_tried_in_either_method": [1], "starts": {"HSE06": 1, "r²SCAN": 33}, "largest_force_ev_per_angstrom": 0.026, "relaxed_positions_of_atoms_that_moved_over_0.15_angstrom": {"Hf2": [4.59, 10.27, 5.14], "Hf3": [6.61, 8.46, 3.38], "Hf4": [5.94, 1.36, 4.43], "Hf5": [9.13, 8.96, 1.6], "Hf6": [10.12, 3.23, 1.32], "Hf7": [3.83, 8.6, 1.59], "Hf8": [5.25, 6.3, 5.86], "Hf10": [6.43, 8.93, 7.74], "Hf11": [10.46, 2.35, 8.33], "Hf12": [6.24, 10.8, 0.15], "Hf13": [8.38, 10.88, 5.09], "Hf14": [6.03, 2.57, 1.07], "Hf15": [8.07, 11.77, 8.54], "Hf16": [7.56, 4.2, 6.81], "Hf17": [9.57, 2.22, 4.89], "O18": [7.65, 10.48, 6.89], "O19": [0.77, 1.05, 8.57], "O20": [11.83, 3.53, 7.55], "O21": [1.38, 6.8, 9.45], "O22": [2.13, 2.11, 6.53], "O23": [1.38, 4.37, 5.4], "O24": [10.72, 7.77, 8.8], "O25": [3.11, 11.16, 4.08], "O26": [9.88, 3.53, 9.94], "O27": [9.03, 8.44, 10.75], "O28": [9.61, 1.34, 1.11], "O29": [9.08, 5.76, 3.71], "O30": [0.44, 11.07, 6.64], "O31": [4.78, 10.22, 7.31], "O33": [6.64, 1.66, 2.68], "O34": [3.34, 0.45, 8.21], "O35": [2.17, 9.18, 2.51], "O36": [5.44, 0.97, 11.35], "O38": [7.8, 3.19, 0.3], "O39": [1.09, 7.91, 7.13], "O40": [2.48, 3.97, 2.9], "O42": [5.87, 8.48, 5.65], "O44": [7.34, 3.97, 4.76], "O45": [8.18, 8.11, 8.26], "O46": [6.64, 10.16, 9.34], "O47": [8.18, 11.75, 10.62], "O49": [10.15, 12.01, 4.66], "O51": [5.1, 3.51, 10.12], "O53": [11.49, 2.37, 5.23], "O55": [1.59, 5.21, 0.65], "O56": [2.59, 9.09, 5.23], "O57": [9.31, 3.21, 6.72], "O58": [10.9, 5.86, 5.73], "O59": [4.76, 9.18, 3.38], "O61": [5.56, 4.69, 7.15], "O63": [4.47, 2.67, 4.3], "O65": [5.55, 7.12, 8.12], "O66": [4.5, 9.92, 0.38], "O68": [6.38, 6.03, -0.16], "O69": [5.36, 7.22, 1.97], "O70": [7.01, 4.98, 2.23], "O71": [1.38, 6.9, 4.75], "O72": [10.16, 10.57, 1.07], "O73": [4.38, 5.25, 4.38], "O75": [7.1, 9.76, 1.59], "O76": [9.55, 3.09, 3.19], "O77": [-0.06, 5.33, 3.29], "O78": [7.84, 6.01, 6.54], "O79": [6.34, 11.05, 4.39], "O80": [6.68, 6.53, 4.27], "O81": [7.76, 7.35, 1.92], "O82": [2.76, 2.85, 8.91], "O83": [10.41, 7.66, 2.37], "O84": [10.09, 9.83, 5.7], "O85": [8.38, 9.41, 3.7], "O86": [7.75, 1.19, 5.29], "O87": [4.8, 3.82, 2.0], "O88": [4.61, 0.46, 5.85], "O89": [3.48, 6.97, 6.4], "Si90": [9.38, 8.61, 9.22], "Si91": [6.61, 6.34, 1.39], "Si92": [3.48, 3.56, 10.12], "Si94": [10.24, 6.08, 2.57], "Si96": [11.23, 10.9, 5.28], "Si98": [4.04, 3.96, 3.43], "Si99": [2.04, 9.99, 3.88], "Si100": [0.86, 3.07, 6.18], "Si101": [2.22, 1.6, 8.05], "Si102": [0.46, 5.56, 4.8], "Si106": [7.56, 5.24, 3.75], "Si107": [2.14, 7.67, 5.93], "Bi108": [9.5, 7.4, 6.06]}}]}